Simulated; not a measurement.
{"formula": "ZrCrAs2", "space_group": "P-3m1", "property": "relaxed structure and formation energy", "method": {"name": "r²SCAN", "program": "dft", "known_error": "On magnetic metals in our tests, it missed measured formation enthalpies by 0.08 eV per atom and volumes by 2% on average. Its competing phases and elements may have used any of our builds. Put on one zero, their energies agreed within 0.13 meV per atom in nine of ten, but about one magnetic run in fifty ended in another state."}, "notes": ["A learned potential took the relaxation's first steps, and DFT finished it. No distortion of lower symmetry was looked for, except any that an order of spins or orbitals brings, so the crystal may be unstable against one.", "The hull is built from a list of measured and predicted phases of these elements, in the same method. Most of those were relaxed by a learned potential and then loosely by DFT, which in a few left the potential's cell as it was.", "In our tests the cohesive energies of 22 transition metals missed by 0.4 eV per atom on average, and a compound carries its elements' errors in proportion.", "The states at the Fermi level are averaged over about 0.1 eV.", "Our list of phases has no other structure of this formula, so none was compared.", "r²SCAN puts the magnetic metals Cr, Fe and Co too low in energy beside many of their compounds, so one that has been made can seem unstable, most of all where that element is among its competing phases. In our tests, the formation energies of CoSb, Co₂P, Zr₂Co, HfCo₂, FeGe, FeSi and Cr₃Si lay about 0.1 to 0.2 eV per atom above measured ones, but those of Pt's alloys with Cr or Fe (CrPt₃, FePt, FePt₃ and Fe₃Pt) lay about as far below.", "r²SCAN can give a metal moments that are too large, or that the real one lacks, and can choose the wrong order."], "structure": {"cell": {"a": 3.721, "c": 6.263}, "sites": [["Zr", "1a", 0, 0, 0], ["Cr", "1b", 0, 0, 0.5], ["As", "2d", "1/3", "2/3", 0.2752]], "relaxed_in": "r²SCAN", "before_relaxation": {"source": "a calculated one, made by putting other elements into a structure from the Materials Project or the Crystallography Open Database and relaxing it with the learned potential PET-OMat", "space_group": "P-3m1", "cell": {"a": 3.725, "c": 6.242}, "sites": [["Zr", "1a", 0, 0, 0], ["Cr", "1b", 0, 0, 0.5], ["As", "2d", "1/3", "2/3", 0.2768]]}}, "values": {"formation_energy_eV_per_atom": -0.853, "energy_above_hull_meV_per_atom": 15, "cohesive_energy_eV_per_atom": 4.58, "band_gap_eV": 0.0, "states_at_fermi_level_per_eV_per_atom": 0.38, "unenhanced_sommerfeld_coefficient_mJ_per_K2_per_mol_of_atoms": 0.89, "density_g_per_cm3": 6.48, "volume_Å3_per_atom": 18.77, "magnetic_order": "antiferromagnetic", "kind_of_order_is_decided_in_this_method": true, "net_moment_μB_per_formula_unit": 0.0, "dimensions_of_bonding": 3, "is_polar": false, "nearest_neighbours_Å": {"Cr–As": 2.57, "Zr–As": 2.75}, "neighbours": {"Zr": "6 As at 2.75 Å, 2 Cr at 3.13 Å and 6 Zr at 3.72 Å [ZrAs₆ octahedron, angles 85 to 95°]", "Cr": "6 As at 2.57 Å and 2 Zr at 3.13 Å [CrAs₆ octahedron]", "As": "3 Cr at 2.57 Å and 3 Zr at 2.75 Å"}, "shortest_distances_of_other_pairs_Å": {"Cr–Cr": 3.72}, "lowest_mixture_of_other_formulas": [{"formula": "CrAs", "space_group": "P6_3/mmc", "share_of_atoms": 0.5, "formation_energy_eV_per_atom": -0.404, "structure_is_from": "the Materials Project"}, {"formula": "ZrAs", "space_group": "P6_3/mmc", "share_of_atoms": 0.5, "formation_energy_eV_per_atom": -1.332, "structure_is_from": "the Materials Project"}], "energy_above_that_mixture_meV_per_atom": 15}, "notes_on_the_results": {"notes": ["Through its 6 As, Zr shares faces with 2 Cr, edges with 6 Zr, and corners with 12 Cr. Through its 6 As, Cr shares faces with 2 Zr, edges with 6 Cr, and corners with 12 Zr.", "The formation energy is relative to ω-Zr (lower in r²SCAN than its usual form), antiferromagnetic bcc Cr and black As (not its usual form).", "The relaxed crystal is itself among the listed phases, one built by analogy with a form of TiCrAs₂."]}, "run_times": {"relaxation_and_ground_state": ["r²SCAN single point, 7 runs: from 6 s (4 atoms, 864 k-points, spin-polarised, light settings) to 12 s (4 atoms, 1,152 k-points, spin-polarised, light settings) on 4 vCPUs (AMD EPYC), summing to 61 s.", "r²SCAN single point, 6 runs (spin-polarised): from 11 s (8 atoms, 378 k-points, light settings) to 29 s (8 atoms, 1,800 k-points) on 16 vCPUs (AMD EPYC), summing to 2.0 min.", "r²SCAN relaxation (4 atoms, 600 k-points, spin-polarised, 5 steps): 19 s on 4 vCPUs (AMD EPYC).", "r²SCAN relaxation, 4 runs (spin-polarised): from 14 s (8 atoms, 240 k-points, 6 steps) to 37 s (8 atoms, 1,800 k-points, 4 steps) on 16 vCPUs (AMD EPYC), summing to 1.8 min.", "r²SCAN single point with band energies (8 atoms, 1,800 k-points, bands at 184 k-points, spin-polarised): 32 s on 16 vCPUs (AMD EPYC).", "Together these used 74 vCPU-minutes."]}}